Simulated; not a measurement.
{"formula": "La2Pt6InB", "space_group": "R-3m", "property": "electric field gradients and quadrupole couplings", "method": {"name": "r²SCAN", "program": "dft", "known_error": "These runs use's own PAW data, which differ from the ground state's."}, "notes": ["The gradients are for atoms at rest. Vzz is the tensor's principal value of largest size. A coupling is the size of eQVzz/h, for the isotope's tabulated quadrupole moment Q (Stone, IAEA, INDC(NDS)-0833, 2021). A site's number counts its element's sites in the structure's order.", "Spin–orbit coupling is left out, which can move the gradients at and beside Pt and In. In our tests it moved some heavy elements' by next to nothing, and Bi's in Bi₂Se₃ by over half."], "values": {"sites": {"La1": {"Vzz_1e21_V_per_m2": 6.31, "asymmetry": 0.0, "isotope": "139La", "quadrupole_coupling_size_MHz": 31.4, "highest_NQR_line_MHz": 6.74}, "La2": {"Vzz_1e21_V_per_m2": 3.63, "asymmetry": 0.0, "isotope": "139La", "quadrupole_coupling_size_MHz": 18.1, "highest_NQR_line_MHz": 3.88}, "Pt1": {"Vzz_1e21_V_per_m2": -18.1, "asymmetry": 0.35, "Vzz_axis": "towards a neighbouring B"}, "Pt2": {"Vzz_1e21_V_per_m2": -17.0, "asymmetry": 0.59, "Vzz_axis": "at 22° to its shortest bond (to B)"}, "In": {"Vzz_1e21_V_per_m2": -14.0, "asymmetry": 0.0, "isotope": "115In", "quadrupole_coupling_size_MHz": 262, "highest_NQR_line_MHz": 43.6}, "B1": {"Vzz_1e21_V_per_m2": -0.11, "asymmetry": 0.0, "isotope": "11B", "quadrupole_coupling_size_MHz": 0.113, "highest_NQR_line_MHz": 0.056}, "B2": {"Vzz_1e21_V_per_m2": 0.06, "asymmetry": 0.0, "isotope": "11B", "quadrupole_coupling_size_MHz": 0.063, "highest_NQR_line_MHz": 0.031}}}, "structure": {"cell": {"a": 5.791, "c": 39.57}, "sites": [["La", "6c", 0, 0, 0.1098], ["La", "6c", 0, 0, 0.2792], ["Pt", "18h", 0.1552, 0.8448, 0.1968], ["Pt", "18h", 0.1619, 0.8381, 0.6359], ["In", "6c", 0, 0, 0.4191], ["B", "3a", 0, 0, 0], ["B", "3b", 0, 0, 0.5]], "relaxed_in": "r²SCAN", "starting_structure": "a calculated one from the Alexandria database"}, "ground_state": {"method": "r²SCAN", "program": "dft", "energy_above_hull_meV_per_atom": 28, "magnetic_order": "none"}, "notes_on_the_results": {"notes": ["By Löwdin's projections in the DFT code, Pt1's d orbitals hold 8.95 electrons, and dxy + dx²−y² − (dxz + dyz)/2 − dz² is +0.18, with z along the axis of Vzz; Pt2's d orbitals hold 8.96 electrons, and dxy + dx²−y² − (dxz + dyz)/2 − dz² is +0.18, with z along the axis of Vzz. These counts move charge from anions to cations, so they compare only between sites with like neighbours, and to about 0.03 electron. A positive imbalance makes Vzz more positive, but uneven p orbitals, which aren't counted, often outweigh it.", "The gradient at Pt1 and Pt2 is what is left of large parts that cancel.", "At La1, La2, In, B1 and B2, a coarser mesh of k-points may change the gradient by up to a quarter, or by 0.04 × 10²¹ V/m² where it is small.", "We haven't compared a gradient at Pt1 and Pt2 with measurement, so the known error doesn't cover it."]}, "run_times": {"this_property": ["r²SCAN single point with electric field gradients (20 atoms, 578 k-points): 1.8 min on 4 vCPUs (Intel Xeon).", "r²SCAN single point with electric field gradients on a coarser k-mesh as a check (20 atoms, 338 k-points): 65 s on 4 vCPUs (Intel Xeon).", "r²SCAN single point (20 atoms, 338 k-points): 18 s on 16 vCPUs (AMD EPYC).", "Together these used 16 vCPU-minutes."]}}